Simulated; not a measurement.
{"formula": "Tl2Mn2O7", "space_group": "Fd-3m", "property": "dielectric response", "method": {"name": "PBEsol+U (U = 3.9 eV on Mn) perturbation theory, at 0 K", "program": "dft", "known_error": "In our tests of PBEsol on magnetic insulators, nearly all with a U, the electronic permittivity was typically 17% above the measured one (17 crystals, whose mean errors ran from 5 to 40%), and the static one typically 15% off, mostly too high, and at worst by about 43% (19, many measured at room temperature)."}, "notes": ["The values leave out spin–orbit coupling.", "The remaining notes are on the crystal's structure and ground state.", "In our tests on oxides, the gap in r²SCAN with a U missed measured ones by 0.5 eV on average, and was about as often too wide as too narrow.", "r²SCAN+U can choose the wrong magnetic order, or give one to a crystal that really has none."], "structure": {"origin_choice": 2, "cell": {"a": 9.92}, "sites": [["Tl", "16c", 0, 0, 0], ["Mn", "16d", 0.5, 0.5, 0.5], ["O", "8a", 0.125, 0.125, 0.125], ["O", "48f", 0.4247, 0.125, 0.125]], "relaxed_in": "r²SCAN+U (U = 1.7 eV on Mn)", "starting_structure": "a calculated one from the Materials Project"}, "values": {"static_permittivity": null, "electronic_permittivity": null, "ionic_permittivity": null, "refractive_index": null, "principal_refractive_indices": null, "birefringence": null, "reflectance_below_the_gap": null, "electronic_polarisability_Å3_per_formula_unit": null, "static_permittivity_tensor": null, "electronic_permittivity_tensor": null, "born_charges_e": null, "infrared_active_frequencies_cm-1": null, "permittivity_that_each_adds": null, "other_optical_frequencies_cm-1": null, "highest_polar_longitudinal_frequency_cm-1": null}, "ground_state": {"method": "r²SCAN+U", "program": "dft", "energy_above_hull_meV_per_atom": 0, "magnetic_order": "ferromagnetic"}, "notes_on_the_results": {"notes": ["No permittivity is given. In r²SCAN+U the gap is under 0.3 eV, so the crystal was relaxed again in PBEsol+U, with a U of 3.9 eV on Mn. These results are for that crystal, and the structure that is given is the one from which it began. The new cell is 0.2% larger. In PBEsol+U the crystal has no gap, so it screens a steady field completely.", "The remaining notes are on the crystal's structure and ground state.", "The gap depends on the magnetic order: on the k-points of the final runs in r²SCAN+U, an order with opposed spins at +12.3 meV per Mn has a gap about 0.7 eV wider than the given order's."]}, "run_times": {"this_property": ["PBEsol+U single point, 13 runs (22 atoms, spin-polarised): from 7 s (3×3×3 k-mesh, light settings) to 32 s (4×4×4 k-mesh) on 4 vCPUs (AMD EPYC), summing to 3.4 min.", "PBEsol+U search for the lowest filling of the orbitals, 2 runs (22 atoms, 2×2×2 k-mesh, spin-polarised, light settings): 5 to 6 s each on 4 vCPUs (AMD EPYC).", "PBEsol+U relaxation (22 atoms, 6×6×6 k-mesh, spin-polarised, 5 steps): 14 s on 16 vCPUs (AMD EPYC).", "PBEsol+U single point with band energies, 2 runs (22 atoms, 7×7×7 k-mesh, spin-polarised): 14 s (bands at 45 k-points) and 21 s (bands at 132 k-points) on 16 vCPUs (AMD EPYC).", "PBEsol+U single point with band energies (22 atoms, 7×7×7 k-mesh, bands at 2 k-points, spin-polarised): 22 s on 4 vCPUs (AMD EPYC).", "Together these used 29 vCPU-minutes."]}}